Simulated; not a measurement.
{"formula": "AgBiSe2", "space_group": "R-3m", "property": "point defect", "of": {"defect": "interstitial Bi"}, "method": {"name": "HSE06 supercell at one k-point, with the atoms held where r²SCAN left them after a search in PBEsol, and corrected for its size", "program": "VASP 6.6.1, with our DFT code for the band gap and the permittivities, and pydefect 0.10.1 for the correction"}, "notes": ["Charges from +3 to +1 were calculated, in a supercell of 48 atoms whose images lie 10.9 Å apart. There, at one mean-value k-point, away from Γ, VASP relaxed twelve defect structures with PBEsol, and then, with r²SCAN, the best at each charge that the defect held. A relaxation stops, often at its first step in the second functional, once it is predicted to gain under 4 meV more in the first or 8 meV in the second, and that gain is counted. One that runs out of steps may have up to 50 meV left. The size correction (after Kumagai and Oba) uses a static permittivity of 41 to 105 by axis.", "A shallow level's depth isn't the hybrid's own, since the model takes its mass and permittivity from the study in r²SCAN.", "The remaining notes are on the crystal's structure and ground state.", "A measured crystal that otherwise matches it is reported with a distortion to a lower symmetry, which the calculated one lacks.", "r²SCAN puts Cu's and Ag's filled d levels too high, so such a compound's gap is typically 0.6 to 1.1 eV too narrow, and can close.", "With spin–orbit coupling a gap in r²SCAN is usually too narrow, so it needn't be nearer the real one than the gap without."], "caution": "Some of these results are doubtful; see the notes after them.", "structure": {"cell": {"a": 4.171, "c": 19.801}, "sites": [["Ag", "3a", 0, 0, 0], ["Bi", "3b", 0, 0, 0.5], ["Se", "6c", 0, 0, 0.2538]], "relaxed_in": "r²SCAN", "starting_structure": "a measured one from the Crystallography Open Database"}, "values": {"host_band_gap_eV": 0.72, "stable_charges": [3, 2, 1, 0], "further_charges_may_be_stable": true, "transition_levels": [{"charges": "+3/+2", "above_valence_band_eV": 0.72, "below_conduction_band_eV": 0.0, "kind": "shallow donor"}, {"charges": "+2/+1", "above_valence_band_eV": 0.72, "below_conduction_band_eV": 0.0, "kind": "shallow donor"}, {"charges": "+1/0", "above_valence_band_eV": 0.72, "below_conduction_band_eV": 0.0, "kind": "shallow donor"}]}, "ground_state": {"method": "r²SCAN", "program": "our DFT code", "energy_above_hull_meV_per_atom": 0, "magnetic_order": "none"}, "notes_on_the_results": {"notes": ["VASP then ran HSE06 on three of the defect's structures and on the perfect cell, with the atoms held. Those are the states that were stable in r²SCAN or might become so, and the hybrid hasn't tested any other charge. The valence-band top is the perfect cell's highest level, moved by r²SCAN's step from its k-point to the true top, and the gap of 0.7 eV is HSE06's by our DFT code. These values leave out spin–orbit coupling, which narrows the ground state's gap by 0.28 eV.", "As the Fermi level rises through the gap, the defect's charge goes from +3 to +2, then +1, then 0. (+3/+2) is shallow: no deeper state of its electron was found, and a hydrogen-like model with a calculated band mass of 0.19 free-electron masses binds it by under 0.01 eV. (+2/+1) is shallow: no deeper state of its electron was found, and a hydrogen-like model with a calculated band mass of 0.19 free-electron masses binds it by under 0.01 eV. (+1/0) is shallow: no supercell had that charge, and a hydrogen-like model with a calculated band mass of 0.19 free-electron masses binds it by under 0.01 eV. No negative state was found to be stable in the gap.", "Counting from the valence-band top, the study from r²SCAN's energies, in the same gap, has (+3/+2) shallow, under 0.01 eV from the conduction-band bottom by a hydrogen-like model; (+2/+1) shallow, under 0.01 eV from the conduction-band bottom by a hydrogen-like model; (+1/0) shallow, under 0.01 eV from the conduction-band bottom by a hydrogen-like model.", "At a charge of +3, it has 6 Se at 2.85 to 3.09 Å and 1 Ag at 3.08 Å, and one Ag atom has moved 2.9 Å away from it.", "In HSE06 some of the charge is in a band at a charge of +2, so that state is left out.", "No run was made at a charge of 0, so a deeper state there isn't ruled out. No run was made at a negative charge, since the search stops where PBEsol shows no level of the defect's own for more electrons, so such a state isn't ruled out. The search stops at a charge of +3, though the defect has more electrons to lose. So a level may be missing where the Fermi level is low.", "These further numbers aren't settled. A state at a charge of +2 isn't counted, since some of the charge is in a band. If it is counted, then by HSE06's own states, at +3, +2 and +1, (+3/+2) lies 0.11 eV inside the conduction band. The energy of so spread an electron depends on the cell. At its one k-point, the perfect crystal's lowest empty level lies 0.40 eV above the conduction-band bottom, and the electron gains up to 0.11 eV by exchange with itself.", "Only its likeliest places were calculated, so a lower one may have been missed. At a charge of +3 it has pushed one Ag so far that it may have taken that atom's site, and left that atom as the interstitial. The two may then cost less apart. Only the nearest neighbours are listed, so longer bonds may be left out.", "The remaining notes are on the crystal's structure and ground state.", "The crystal's relaxation began in space group P-3m1 with 12 atoms in the primitive cell, and ended within 0.03 Å of the higher symmetry of space group R-3m.", "Learned potentials relaxed some other structures of this formula and put them higher, and DFT didn't calculate them, so one may still be lower."], "on_the_method": {"known_error": "This sort of defect wasn't checked systematically, but donors' levels deeper than 0.1 eV were 0.3 eV from measured ones on average, and anion vacancies' 0.5 eV."}}, "run_times": {"this_property": ["Our DFT code, HSE06 single point with band energies (4 atoms, 196 k-points, bands at 7 k-points): 80 s on 16 vCPUs (AMD EPYC).", "Our DFT code, HSE06 single point (4 atoms, 196 k-points): 23 s on 16 vCPUs (AMD EPYC).", "Our DFT code, r²SCAN single point with band energies (4 atoms, 196 k-points, bands at 4 k-points): 7 s on 4 vCPUs (AMD EPYC).", "Our DFT code, r²SCAN DFPT Γ-point phonons, permittivity and Born charges with their ground state (4 atoms, 256 k-points, 1,372-point k-mesh for the density and further k-points of its own for the field's response): 53 s on 16 vCPUs (AMD EPYC).", "pydefect, finite-size charge corrections, 18 runs: 2 to 3 s each on 4 vCPUs, summing to 50 s.", "Its runs, timed or not, include those on the perfect crystal, and the semilocal search for the defect's structures."]}}